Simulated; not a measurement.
{"formula": "Sr5OSe4", "space_group": "I4", "property": "effective masses", "method": {"name": "r²SCAN+rVV10 without spin–orbit coupling or phonons, as the bare bands' conductivity masses, averaged over each edge's carriers at 300 K", "program": "The DFT code and BoltzTraP2 26.3.1", "known_error": "In our tests against HSE06 with spin–orbit coupling, r²SCAN's mean masses were 8% off for the electrons of 12 semiconductors and 13% off for the holes of nine, which were mostly too light."}, "notes": ["A carrier's mass is the harmonic mean over directions.", "The distance to the next band is the least at one k-point, among the states within 0.1 eV of the edge.", "Spin–orbit coupling splits a degenerate valence top, and can make the holes' density-of-states mass lighter.", "Coordinates of k are in the reciprocal axes of the conventional cell.", "The remaining notes are on the crystal's structure and ground state.", "The gap in r²SCAN+rVV10 is typically 20 to 30% too narrow, by our tests."], "structure": {"cell": {"a": 9.5, "c": 6.189}, "sites": [["Sr", "2a", 0, 0, 0], ["Sr", "8c", 0.0897, 0.2728, 0.441], ["O", "2a", 0, 0, 0.3921], ["Se", "8c", 0.0937, 0.2998, 0.9382]], "relaxed_in": "r²SCAN+rVV10", "starting_structure": "a calculated one from the Alexandria database"}, "values": {"electron_mass_mₑ": 0.52, "electron_masses_by_direction_mₑ": {"in the ab plane": 0.54, "along c": 0.49}, "electron_density_of_states_mass_mₑ": 1.2, "effective_density_of_conduction_states_at_300_K_per_cm3": 3.2e+19, "conduction_bottom_at": "zone-boundary point k = (1, 0, 0)", "distance_to_the_next_conduction_band_eV": 0.43, "hole_mass_mₑ": 0.94, "hole_masses_by_direction_mₑ": {"in the ab plane": 0.72, "along c": 2.5}, "hole_density_of_states_mass_mₑ": 1.8, "effective_density_of_valence_states_at_300_K_per_cm3": 6e+19, "valence_top_at": "Γ", "distance_to_the_next_valence_band_eV": 0.0}, "ground_state": {"method": "r²SCAN+rVV10", "program": "dft", "energy_above_hull_meV_per_atom": 109, "magnetic_order": "none"}, "notes_on_the_results": {"notes": ["Two bands meet at the valence top, to within 5 meV."]}, "run_times": {"this_property": ["r²SCAN+rVV10 single point with band energies (10 atoms, 32 k-points, bands at 31 k-points): 15 s on 4 vCPUs (AMD EPYC).", "r²SCAN+rVV10 single point with band energies, 5 runs (10 atoms, 32 k-points): from 14 s (bands at 259 k-points) to 24 s (bands at 320 k-points) on 16 vCPUs (AMD EPYC), summing to 1.7 min.", "BoltzTraP2, band interpolation and Boltzmann transport (10 atoms, 5 bands, 686 irreducible k-points): 15 s on 4 vCPUs (Intel Xeon).", "Together these used 29 vCPU-minutes."]}}